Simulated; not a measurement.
{"formula": "CaAl2Sn2", "space_group": "P-3m1", "property": "electric field gradients and quadrupole couplings", "method": {"name": "r²SCAN", "program": "dft", "known_error": "In our tests on 74 crystals, 83 quadrupole couplings of various elements lay typically 10% from the measured ones, and within 25% four times in five, though small ones can be far off."}, "notes": ["The gradients are for atoms at rest. Vzz is the tensor's principal value of largest size. A coupling is the size of eQVzz/h, for the isotope's tabulated quadrupole moment Q (Stone, IAEA, INDC(NDS)-0833, 2021).", "Spin–orbit coupling is left out, which can move the gradients at and beside Sn. In our tests it moved some heavy elements' by next to nothing, and Bi's in Bi₂Se₃ by over half."], "caution": "Some of these results are doubtful; see the notes after them.", "structure": {"cell": {"a": 4.477, "c": 7.574}, "sites": [["Ca", "1a", 0, 0, 0], ["Al", "2d", "1/3", "2/3", 0.3729], ["Sn", "2d", "1/3", "2/3", 0.7453]], "relaxed_in": "r²SCAN", "starting_structure": "a calculated one from the Alexandria database"}, "values": {"sites": {"Ca": {"Vzz_1e21_V_per_m2": 0.23, "asymmetry": 0.0, "isotope": "43Ca", "quadrupole_coupling_size_MHz": 0.229, "highest_NQR_line_MHz": 0.049}, "Al": {"Vzz_1e21_V_per_m2": 0.24, "asymmetry": 0.0, "Vzz_axis": "along c (towards a neighbouring Sn)", "isotope": "27Al", "quadrupole_coupling_size_MHz": 0.862, "highest_NQR_line_MHz": 0.259}, "Sn": {"Vzz_1e21_V_per_m2": -0.53, "asymmetry": 0.0}}}, "ground_state": {"method": "r²SCAN", "program": "dft", "energy_above_hull_meV_per_atom": 49, "magnetic_order": "none"}, "notes_on_the_results": {"notes": ["By Löwdin's projections, Al's p orbital along the axis of Vzz holds 0.65 electrons, and the two across it 0.64 each on average. These counts move charge from anions to cations, so they compare only between sites with like neighbours, and to about 0.03 electron. In our tests an imbalance of under 0.2 electron followed the gradient poorly.", "At Ca and Sn, a coarser mesh of k-points may change the gradient by up to a quarter, or by 0.04 × 10²¹ V/m² where it is small."]}, "run_times": {"this_property": ["r²SCAN single point with electric field gradients (5 atoms, 3,564 k-points): 10 s on 16 vCPUs (AMD EPYC).", "r²SCAN single point with electric field gradients (5 atoms, 1,728 k-points): 13 s on 4 vCPUs (AMD EPYC).", "r²SCAN single point (5 atoms, 847 k-points): 10 s on 4 vCPUs (AMD EPYC).", "Together these used 4.2 vCPU-minutes."]}}